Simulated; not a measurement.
{"formula": "KCuCoSe3", "space_group": "P2_1/m", "property": "electric field gradients and quadrupole couplings", "method": {"name": "r²SCAN", "program": "dft", "known_error": "In our tests on 74 crystals, 83 quadrupole couplings of various elements lay typically 10% from the measured ones, and within 25% four times in five, though small ones can be far off."}, "notes": ["The gradients are for atoms at rest. Vzz is the tensor's principal value of largest size. A coupling is the size of eQVzz/h, for the isotope's tabulated quadrupole moment Q (Stone, IAEA, INDC(NDS)-0833, 2021). A site's number counts its element's sites in the structure's order."], "caution": "Some of these results are doubtful; see the notes after them.", "structure": {"cell": {"a": 8.23, "b": 3.65, "c": 9.457, "beta": 113.91}, "sites": [["K", "2e", 0.2668, 0.25, 0.2358], ["Cu", "2e", 0.4284, 0.25, 0.8997], ["Co", "2e", 0.8276, 0.25, 0.3528], ["Se", "2e", 0.3625, 0.25, 0.6327], ["Se", "2e", 0.7458, 0.25, 0.0696], ["Se", "2e", 0.9732, 0.25, 0.6266]], "relaxed_in": "r²SCAN", "starting_structure": "a calculated one from the Open Quantum Materials Database"}, "values": {"sites": {"K": {"Vzz_1e21_V_per_m2": -1.43, "asymmetry": 0.78, "isotope": "39K", "quadrupole_coupling_size_MHz": 2.09, "highest_NQR_line_MHz": 1.15}, "Cu": {"Vzz_1e21_V_per_m2": 3.35, "asymmetry": 0.81, "Vzz_axis": "at 88° to its shortest bond (to Se)", "isotope": "63Cu", "quadrupole_coupling_size_MHz": 17.8, "highest_NQR_line_MHz": 9.85}, "Co": {"Vzz_1e21_V_per_m2": 1.28, "asymmetry": 0.12, "isotope": "59Co", "quadrupole_coupling_size_MHz": 13.0, "highest_NQR_line_MHz": 2.79}, "Se1": {"Vzz_1e21_V_per_m2": -8.32, "asymmetry": 0.6}, "Se2": {"Vzz_1e21_V_per_m2": -12.6, "asymmetry": 0.59}, "Se3": {"Vzz_1e21_V_per_m2": -12.7, "asymmetry": 0.53}}}, "ground_state": {"method": "r²SCAN", "program": "dft", "energy_above_hull_meV_per_atom": 52, "magnetic_order": "none"}, "notes_on_the_results": {"notes": ["At Cu, a coarser mesh of k-points changes the gradient by 8%.", "By Löwdin's projections, Cu's d orbitals hold 9.71 electrons, and dxy + dx²−y² − (dxz + dyz)/2 − dz² is +0.07, with z along the axis of Vzz. These counts move charge from anions to cations, so they compare only between sites with like neighbours, and to about 0.03 electron. A positive imbalance makes Vzz more positive, but uneven p orbitals, which aren't counted, often outweigh it.", "At K, Co, Se1, Se2 and Se3, a coarser mesh of k-points may change the gradient by up to a quarter, or by 0.04 × 10²¹ V/m² where it is small.", "Where the asymmetry is near 1, Vzz's sign and axis say little."]}, "run_times": {"this_property": ["r²SCAN single point with electric field gradients, 2 runs (12 atoms): 26 s (350 k-points) and 45 s (756 k-points) on 16 vCPUs (Intel Xeon).", "r²SCAN single point (12 atoms, 350 k-points): 41 s on 16 vCPUs (Intel Xeon).", "Together these used 30 vCPU-minutes."]}}